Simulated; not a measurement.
{"formula": "CePO4", "space_group": "P2_1/c", "property": "relaxed structure and ground state", "method": {"name": "MS2", "program": "VASP 6.6.1", "in_general": "The crystal is relaxed with density functional theory in VASP, a plane-wave PAW code, using MS2, a meta-GGA functional, with spin. DFT starts from a learned potential's guess (PET-MAD or PET-OMat) where that lies near the starting structure, and from the starting structure too where the guess goes far. A few collinear magnetic orders are tried wherever a moment survives, and the relaxation keeps the starting symmetry unless such an order lowers it. All this is at 0 K, for perfectly ordered crystals, without zero-point energy, spin–orbit coupling, a Hubbard U or long-range dispersion forces. VASP gives the energies, forces and stresses, and our own optimiser moves the atoms and the cell, with the stress corrected for the finite cutoff. In our tests, runs on one structure settled in states up to 0.17 eV per atom apart, and volumes were up to 8% too small."}, "notes": ["Ce's 4f electrons are in the valence. Functionals often place such levels poorly, and we haven't tested MS2 on them."], "caution": "Some of these results are doubtful; see the notes after them.", "structure": {"cell": {"a": 6.44, "b": 7.028, "c": 8.191, "beta": 126.09}, "sites": [["Ce", "4e", 0.1848, 0.1589, 0.2861], ["P", "4e", 0.3065, 0.6634, 0.1945], ["O", "4e", 0.1146, 0.6687, 0.6173], ["O", "4e", 0.1915, 0.5063, 0.2495], ["O", "4e", 0.3325, 0.6061, 0.0258], ["O", "4e", 0.418, 0.214, 0.1286]], "relaxed_in": "MS2", "starting_structure": "a measured one from the Crystallography Open Database", "before_relaxation": {"space_group": "P2_1/c", "cell": {"a": 6.465, "b": 7.016, "c": 8.215, "beta": 126.52}, "sites": [["Ce", "4e", 0.1817, 0.1591, 0.2818], ["P", "4e", 0.3077, 0.6635, 0.1953], ["O", "4e", 0.1171, 0.668, 0.6189], ["O", "4e", 0.195, 0.5055, 0.2492], ["O", "4e", 0.3297, 0.6054, 0.0255], ["O", "4e", 0.416, 0.2164, 0.1268]]}}, "values": {"volume_Å3_per_atom": 12.48, "density_g_per_cm3": 5.21, "formation_energy_eV_per_atom": -3.075, "band_gap_eV": 1.0, "least_direct_gap_eV": 1.0, "magnetic_order": "ferromagnetic", "net_spin_moment_μB_per_formula_unit": 1.0, "largest_atomic_spin_moment_μB": 0.95}, "measured": ["Measured at an unlisted temperature: a = 6.465 Å, b = 7.016 Å, c = 8.215 Å and β = 126.52° (Ni et al., American Mineralogist 80, 21, 1995; COD 9001648). The relaxed volume is the same. In the measured cell, the relaxed fractional coordinates put every atom within 0.03 Å of its measured place."], "notes_on_the_results": {"notes": ["Relaxed CePO₄: space group P2_1/c, 24 atoms in the primitive cell, 12.48 Å³ per atom, 5.21 g/cm³", "Neighbours: Ce has 9 O at 2.44 to 2.76 Å [1 more O at 3.21 Å]. P has 4 O (1 at 1.53, 2 at 1.54 and 1 at 1.55 Å). O1 has 1 P at 1.55 Å and 3 Ce (1 at 2.58, 1 at 2.67 and 1 at 2.76 Å). O2 has 1 P at 1.54 Å and 2 Ce at 2.46 and 2.51 Å. O3 has 1 P at 1.54 Å and 2 Ce at 2.46 and 2.56 Å. O4 has 1 P at 1.53 Å and 2 Ce at 2.44 and 2.52 Å.", "Formation energy: −3.075 eV per atom, from fcc Ce (space group Fm-3m), black P (space group Cmce; measured enthalpies usually start from red P or else from white P, which lies higher) and O₂ molecules.", "Magnetism: undecided, since the lowest states are too close to rank with confidence. One has opposed spins and no net moment, and the results here are for another, which is ferromagnetic, with a net moment of 1.00 μB per formula unit (μ₀M = 0.156 T). The moments within atomic spheres, whose radii are about 0.4 of each atom's shortest bond and so grow with it, are Ce 0.95 μB.", "No state is clearly lower than this one, of those found from nine collinear starts. On the structure relaxed from parallel spins, rougher runs with fewer k-points give the states these energies in meV per Ce, by the share of Ce–Ce pairs that are opposed: half at 4.09 Å, all at 4.12 Å, none at 4.41 Å and half at 5.37 Å, −4.1; parallel, 0; half at 4.09 Å, all at 4.12 Å, all at 4.41 Å and half at 5.37 Å, +1.1; all at 4.09 Å, all at 4.12 Å, all at 4.41 Å and none at 5.37 Å, +1.3. With the full k-points, and relaxed only where that promised a gain, the best other state lies 0.2 meV per Ce lower. That is within these runs' error, and here parallel spins are shown. The gap depends on the order: in MS2 and on the same k-points, the other state, with opposed spins and no net moment, has a gap that is 0.09 eV wider. The list leaves out further states, from +2.0 up.", "Band gap (MS2): 1.00 eV, direct, at the zone-boundary point k = (0.5, 0, 0). Both edges belong to the majority spin. Here k is in the reciprocal axes of the conventional cell."]}, "run_times": {"this_calculation": ["The learned potential PET-MAD, first guess at the structure, which DFT may not use (24 atoms): 14 s on 4 vCPUs (AMD EPYC).", "VASP, MS2 single point, 8 runs (24 atoms, light settings): from 6.0 min (16 k-points) to 58 min (16 k-points, spin-polarised) on 4 vCPUs (AMD EPYC), summing to 3.1 h.", "VASP, MS2 single point, 6 runs (spin-polarised): from 14 min (48 atoms, 8 k-points, light settings) to 4.2 h (48 atoms, 12 k-points, light settings) on 16 vCPUs, summing to 9.7 h.", "VASP, MS2 single point, 2 runs (48 atoms, 36 k-points, spin-polarised): 75 min to 2.9 h each on 32 vCPUs (AMD EPYC).", "The learned potential PET-OMat, finite-difference Hessian to precondition DFT's relaxation (24 atoms): 15 s on 4 vCPUs (AMD EPYC).", "VASP, MS2 relaxation (24 atoms, 3×3×3 k-mesh, spin-polarised, 4 steps): 25 min on 16 vCPUs (AMD EPYC).", "VASP, MS2 single point with band energies (24 atoms, 72 k-points, bands at 124 k-points, spin-polarised): 48 min on 16 vCPUs (AMD EPYC).", "Together these used 321 vCPU-hours."]}}